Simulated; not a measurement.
{"formula": "TiSi", "space_group": "Pnma", "property": "core-level shift in X-ray photoemission", "of": {"line": "Ti 2p", "reference": "titanium, in space group 194"}, "method": {"name": "r²SCAN without spin–orbit coupling, with a core electron lifted to the Fermi level on one atom in a supercell of 32 atoms, and the valence electrons relaxed (ΔSCF). Our own script subtracts the reference crystal's result", "program": "VASP 6.6.1", "known_error": "In our tests on 43 lines of metals it missed the measured shifts by 0.3 eV on average, and Pd's and Pt's in intermetallics were about 0.6 too high."}, "notes": ["A positive shift is a higher binding energy than the reference's. The initial-state part is from the level's depth in the ground state, and the screening part is positive where the hole is screened less well than in the reference. Satellites, vibrations and surfaces are left out.", "The level's depth is from the crystal's own cell, and the screening part from two runs of the supercell with the same settings, with the hole and without. There the hole's atom is a species of its own, and the others may have softer PAW files.", "The reference was calculated at its measured structure."], "structure": {"cell": {"a": 6.508, "b": 3.631, "c": 4.99}, "sites": [["Ti", "4c", 0.1759, 0.25, 0.1284], ["Si", "4c", 0.044, 0.25, 0.6448]], "relaxed_in": "r²SCAN", "starting_structure": "a calculated one from the Materials Project"}, "values": {"binding_energy_from_the_fermi_level_eV": 453.92, "binding_energy_shift_eV": 0.12, "initial_state_part_eV": 0.01, "screening_part_eV": 0.1, "counted_from": "the Fermi level", "reference_counted_from": "the Fermi level"}, "ground_state": {"method": "r²SCAN", "program": "our DFT code", "energy_above_hull_meV_per_atom": 0, "magnetic_order": "none"}, "run_times": {"this_property": ["VASP, r²SCAN ground state with its core levels, 2 runs: 37 s (2 atoms, 6,776 k-points) and 1.8 min (8 atoms, 700 k-points) on 16 vCPUs.", "VASP, r²SCAN ΔSCF core-level binding energy from a ground state and a core-hole run, 2 runs (4×4×4 k-mesh): 8.3 min (36 atoms) and 12 min (32 atoms) on 16 vCPUs (AMD EPYC).", "Together these used 6.1 vCPU-hours.", "Its runs, timed or not, include those on its reference."]}}